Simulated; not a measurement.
{"property": "capture of carriers at a defect's level", "host": "monoclinic HfO₂", "formula": "HfO2", "space_group": "P2_1/c", "defect": "Sc on a site of Hf next to a vacancy of O", "symbol": "Sc_Hf–v_O", "level": "(-1/-2)", "lies_on": "site 1 of O's 2 kinds (4 Hf at a mean 2.20 Å in the crystal)", "series": ["Capture at the levels of Sc_Hf–v_O in monoclinic HfO₂", "Capture at the (-1/-2) level of Sc_Hf in monoclinic HfO₂, alone and with a neighbouring defect", "Capture at the (-1/-2) level of v_O in monoclinic HfO₂, alone and with a neighbouring defect"], "method": "Every value is calculated by DFT, and not measured, in our plane-wave PAW DFT code. Each is under its method's name: the screened hybrid HSE06; DD-r²SCAN, which is r²SCAN with a share of 1/ε∞ = 0.22 of unscreened exact exchange; the middle-range hybrid HISS; or plain r²SCAN, whose gap is too narrow. The cell has 144 sites, on r²SCAN's lattice, with one mean-value k-point and smooth cutoffs centred on 510 eV (HSE06 and HISS) and 540 eV (DD-r²SCAN and r²SCAN). Each charge's start came from a search of many sites, shapes and spins in r²SCAN and HSE06, on an earlier build. HSE06 relaxed those starts. To find two states that a downhill path joins, one charge's structure is then given the other charge and relaxed. Each method relaxed both states at those spins, and followed each along the line through the minima, with closed shells kept unpolarised. Lower electronic states were searched for at both minima's structures, and not at the other points. The points take a looser SCF tolerance than the default, which moved a test's energy by under 0.2 meV. Where the carrier leaves its orbital on the defect, the difference of the two curves is extended as a straight line. Levels have Kumagai and Oba's correction (Phys. Rev. B 89, 195205), and count from that method's own band edges. The ions beyond the cell are added, as a second vibration that a point charge displaces, to the relaxation energies, Huang–Rhys factors, light, barriers and cross-sections. Cross-sections follow Alkauskas, Yan and Van de Walle (Phys. Rev. B 90, 075202), on each method's anharmonic curves. All take HSE06's electron–phonon coupling with the bands within 26 meV of the edge, uncorrected for the cell's charge, and a point charge's Sommerfeld factor at HSE06's harmonic mean mass. That analysis is by our own code. There is no spin–orbit coupling, dispersion term, vibrational entropy or narrowing of the gap by vibrations.", "lab_check": {"result": "This kind missed most of the marks that were set before it was compared with measurements. Only its levels passed. The figures are HSE06's, mostly for Si, Ge and GaN, and no gate oxide or silicon nitride was checked.", "levels": "Passed in HSE06 and DD-r²SCAN, and missed in the other two. 55 of 57 were found, and missed by 0.13 eV on average (10% of the gap), and by up to 0.67. DD-r²SCAN's missed by 0.13, HISS's by 0.18 and r²SCAN's by 0.28. Differences within a host missed by 0.14 eV, which is 90% of their mean size, though those over 0.2 eV had the right sign in 93% of pairs. The only three in oxides (Ga₂O₃ and ZnO) were all about 0.4 eV too shallow (34 to 71% of their depth). HSE06's gaps of GaN and AlN are 8% too narrow, and the other hybrids' 5 to 16% too wide. Oxides' gaps may be further off.", "relaxation_energies": "Missed. 20 were too large by 0.17 eV on average (53% of the measured mean), as an offset and not a factor, and the other hybrids' were larger still. In GaN about 0.07 eV of that comes from how the measured ones are defined. Changes within a host were good to 28%, and those over 0.1 eV had the right sign in 96% of pairs. Ten phonon energies were 37% too low, largely as they leave out the ions beyond the cell.", "light": "Missed. All 16 energies were too low, by 0.45 eV on average (17%; DD-r²SCAN's missed by 12% and HISS's by 11%) and by up to 1.3 in ZnO, though changes over 0.2 eV within a host all had the right sign. Ten widths in GaN were within 11% on average, but their order was unreliable.", "cross_sections": "Missed badly. 30 of 44 got a value. The 16 that release under three times their relaxation energy were off by a median factor of 10, and by up to 10⁵. The other 14 were off by a median factor of about 6,000, and by up to 10¹⁰ or more, nearly all too low, as were all 7 at attractive centres.", "barriers": "Missed. The cross-sections' own had a value for only 11, which missed by 0.02 eV on average, or as much as their size. Of the 16 classical barriers on the curves, 8 were under 0.1 eV, and the rest were 0.12 to 2.3 eV. So a high barrier or a small cross-section here doesn't show that the real capture is slow."}, "known_error": "A random sample, of 69 levels of 25 defects, was repeated in HSE06 in a cell about twice as large, at one k-point. In gaps over 2 eV the levels moved by 0.3% of the gap on average, the relaxation energies by 1.5% of their mean and the barriers by 5% of theirs. In narrower gaps those were 1.3%, 7% and 27%, the last mostly in a few cases. Cross-sections typically moved under twofold, but at worst by over 10⁵ (in Ge). By the later, fuller set of those repeats, about one in nine distances between the minima, and one in seven Huang–Rhys factors, moved by 10% or more. Searching 26 crossings in all coordinates changed their barriers by about 20% of their mean, and lowered 5 by over 0.1 eV. In a small cell, VASP's HSE06 repeated 172 sums of the two relaxation energies to 0.3% of their mean in the wider gaps, and to 0.5% in the narrower. In one more it ended in another electronic state, and was 55% higher. A barrier that rests on an extended curve is rough. Searching 61 defects again, with three times the random moves, found a lower state at 7 of their 183 stable charges (4%).", "definitions": "Q is the mass-weighted distance along the straight line from the higher charge's minimum (x = 0) to the lower's (x = 1). A charge's relaxation energy is its energy at the other's structure above its own minimum. Its phonon energy is from the cell's curvature along Q about that minimum, and its Huang–Rhys factor counts the phonons in its relaxation. A barrier on the curves is the least classical energy at which the two states meet, with the carrier at its band's edge. Tunnelling or a crossing off the line can make a real activation energy far lower, and a repulsive centre's field adds to it. Marcus's is (released − λ)²/4λ, for the mean relaxation energy λ, where the two are within twofold. A capture is inverted if it releases more than the final charge's relaxation energy. Light's energies are vertical ones, between the level and that band's edge. They're given where they lie in the gap and both charges keep the carrier on the defect, and don't show that it glows. A width is at half height, for a Gaussian. It takes one vibration along the line for all those in the cell, and so is narrower than they would give wherever soft and stiff ones both take part. A cross-section is for direct capture by many phonons alone, into one final structure, and is the coefficient over √(3kT/m), with the density-of-states mass. It leaves out capture through excited or hydrogen-like states, other vibrations, Auger capture and light, so a real one can be far larger. The carrier is taken to be in its band, though many oxides trap holes by themselves. A host's atom between the sites, with an empty site beside it, has sometimes just swung aside by about 1 Å, with its bonds whole. A small v is a vacancy.", "notes_with_values_in_HSE06_unless_they_name_another_method": ["In this host HSE06 traps a hole with no defect, about 0.11 eV from its band's edge. So a defect binds one only by as much as its level is deeper than that.", "Some of these results are doubtful; see the notes after them."], "band_gap_eV": {"HSE06": 5.72, "DD-r²SCAN": 6.58, "HISS": 6.58, "r²SCAN": 4.59}, "level_above_valence_band_eV": {"HSE06": 5.59, "DD-r²SCAN": 6.07, "HISS": 6.33, "r²SCAN": 4.7}, "distance_between_the_minima_u½Å": {"HSE06": 2.12, "DD-r²SCAN": 2.19, "HISS": 2.19, "r²SCAN": 1.99}, "longest_move_of_an_atom_Å": {"HSE06": 0.09, "DD-r²SCAN": 0.09, "HISS": 0.09, "r²SCAN": 0.08}, "part_of_each_relaxation_energy_from_ions_beyond_the_cell_eV": 0.28, "states": [{"charge": -1, "net_spin_μB": 0, "structure_in_HSE06": "One Sc lies on a 7-fold site of Hf, with 6 O at 2.05 to 2.31 Å. A 4-fold site of O is empty, 2.26 Å from the Sc.", "relaxation_energy_eV": {"HSE06": 0.76, "DD-r²SCAN": 0.8, "HISS": 0.82, "r²SCAN": 0.68}, "phonon_energy_meV": {"HSE06": 29, "DD-r²SCAN": 30, "HISS": 30, "r²SCAN": 29}, "Huang_Rhys_factor": {"HSE06": 19.0, "DD-r²SCAN": 21.0, "HISS": 21.0, "r²SCAN": 17.0}}, {"charge": -2, "net_spin_μB": 1, "structure_in_HSE06": "One Sc lies on a 7-fold site of Hf, with 6 O at 2.06 to 2.32 Å. A 4-fold site of O is empty, 2.23 Å from the Sc.", "relaxation_is_a_rough_one_from_an_extended_curve_in": "HSE06, DD-r²SCAN, HISS and r²SCAN", "relaxation_energy_eV": {"HSE06": 0.66, "DD-r²SCAN": 0.72, "HISS": 0.74, "r²SCAN": 0.58}, "phonon_energy_meV": {"HSE06": 28, "DD-r²SCAN": 29, "HISS": 29, "r²SCAN": 26}, "Huang_Rhys_factor": {"HSE06": 17.0, "DD-r²SCAN": 19.0, "HISS": 19.0, "r²SCAN": 15.0}}], "electron_capture": {"reaction": "Sc_Hf–v_O(-1) + e⁻ → Sc_Hf–v_O(-2)", "centre": "repulsive", "energy_released_eV": {"HSE06": 0.13, "DD-r²SCAN": 0.51, "HISS": 0.25, "r²SCAN": -0.12}, "barrier_rests_on_an_extended_curve_in": "DD-r²SCAN", "barrier_on_the_curves_eV": {"DD-r²SCAN": 0.02, "HISS": 0.09}, "Marcus's_barrier_eV": {"HSE06": 0.12, "DD-r²SCAN": 0.02, "HISS": 0.09, "r²SCAN": 0.22}, "absorbed_light_that_frees_the_carrier_eV": {"HSE06": 0.89, "DD-r²SCAN": 1.31, "HISS": 1.07, "r²SCAN": 0.56}, "direct_multiphonon_cross_section_at_300_K_cm²": {"HSE06": 1.6e-18, "DD-r²SCAN": 7.6e-17, "HISS": 4.7e-18, "r²SCAN": 1.3e-20}, "its_range_among_the_hybrids_in_decades": 1.7, "in_HSE06": {"coupling_eV_per_u½Å": 0.033, "coupling_taken_at": "Sc_Hf–v_O(-2)", "Sommerfeld_factor_at_300_K": 0.009, "coefficient_at_300_K_cm³_per_s": 1.5e-11, "cross_section_cm²": {"150 K": 8e-20, "450 K": 6.9e-18}, "its_activation_energy_near_300_K_eV": 0.1}}, "hole_capture": {"reaction": "Sc_Hf–v_O(-2) + h⁺ → Sc_Hf–v_O(-1)", "centre": "attractive", "energy_released_eV": {"HSE06": 5.59, "DD-r²SCAN": 6.07, "HISS": 6.33, "r²SCAN": 4.7}, "barrier_on_the_curves_eV": {"HSE06": "over 2.5", "DD-r²SCAN": "over 2.5", "HISS": "over 2.5", "r²SCAN": "over 2.5"}, "Marcus's_barrier_eV": {"HSE06": "over 2.5", "DD-r²SCAN": "over 2.5", "HISS": "over 2.5", "r²SCAN": "over 2.5"}, "emitted_light_eV": {"HSE06": 4.83, "DD-r²SCAN": 5.27, "HISS": 5.51, "r²SCAN": 4.02}, "its_width_at_0_K_eV": {"HSE06": 0.46, "DD-r²SCAN": 0.47, "HISS": 0.48, "r²SCAN": 0.45}, "doubts_on_the_cross_section": "In HSE06 the capture releases over three times its relaxation energy, where one vibration gives far too little, and other routes usually take over. An attractive centre often captures much faster through its hydrogen-like states.", "direct_multiphonon_cross_section_at_300_K_cm²": {"HSE06": "under 1e-24", "DD-r²SCAN": "under 1e-24", "HISS": "under 1e-24", "r²SCAN": "under 1e-24"}, "in_HSE06": {"coupling_eV_per_u½Å": 0.0042, "coupling_taken_at": "Sc_Hf–v_O(-2)", "Sommerfeld_factor_at_300_K": 30.0}}, "agreement_between_methods": {"the_level_lies": {"in the gap's upper half": "HSE06, DD-r²SCAN and HISS", "outside the gap": "r²SCAN"}, "the_lower_barrier_on_the_curves_is": {"the electron's": "HSE06, DD-r²SCAN, HISS and r²SCAN"}, "the_electron's_capture_is": {"not inverted": "HSE06, DD-r²SCAN, HISS and r²SCAN"}, "the_hole's_capture_is": {"inverted": "HSE06, DD-r²SCAN, HISS and r²SCAN"}, "range_of_λ_among_the_hybrids_as_percent_of_its_mean": 10}, "atoms_in_HSE06": {"orbital_that_takes_the_carrier": "By Löwdin's projections at x = 0.5 and one k-point, which can make like atoms differ, it has 25% on Hf1 (mostly d), 24% on Hf2 (mostly d), 14% on Hf3 (mostly d) and 8% on Sc1 (mostly d), and 6% on the half of the atoms that is furthest from the defect.", "bonds_and_near_distances_that_change_most_Å_from_-1_to_-2": ["Hf1–Hf2 3.393 → 3.250", "Hf1–Hf3 3.514 → 3.385", "Hf2–Hf3 3.369 → 3.254", "O14–Hf1 2.157 → 2.221", "Hf2–O11 2.164 → 2.228", "Hf5–O8 2.283 → 2.221", "Hf2–O13 2.091 → 2.149", "Hf4–O8 2.165 → 2.119", "Hf3–O12 2.163 → 2.208"], "shortest_distances_between_a_vacancy's_neighbours_Å": ["Hf–Hf 3.37 → 3.25 (3.41 in the perfect crystal)", "Hf–Hf 3.39 → 3.25 (3.44 in the perfect crystal)", "Hf–Sc 3.44 → 3.40 (3.44 in the perfect crystal)", "Hf–Sc 3.45 → 3.39 (3.46 in the perfect crystal)", "Hf–Hf 3.51 → 3.38 (3.56 in the perfect crystal)", "Hf–Sc 4.02 → 3.93 (4.02 in the perfect crystal)"], "columns": "atom | place at x = 0, in Å from the defect's middle | move to x = 1, in Å | moments at x = 0 and 1, in μB | Bader charges likewise", "nearest_atoms": ["Sc1 | 0.56 0.78 -0.60 | -0.01 -0.02 0.01 | 0.00 0.08 | 2.10 2.06", "O1 | 1.70 2.31 -1.34 | 0.00 0.01 0.00 | 0.00 0.00 | -1.35 -1.36", "O2 | 2.26 -0.33 -0.30 | 0.02 0.01 -0.01 | 0.00 0.01 | -1.36 -1.36", "Hf1 | 0.07 -2.25 2.00 | -0.05 0.05 -0.05 | 0.00 0.24 | 2.45 2.28", "Hf2 | -2.10 0.33 1.56 | 0.04 -0.06 -0.04 | 0.00 0.23 | 2.10 1.90", "O3 | 1.28 1.44 1.31 | 0.02 0.02 0.00 | 0.00 0.01 | -1.36 -1.36", "O4 | -0.15 -0.72 -1.99 | 0.01 -0.01 -0.01 | 0.00 0.01 | -1.43 -1.43", "O5 | -1.06 1.87 0.40 | 0.00 0.02 0.00 | 0.00 0.01 | -1.43 -1.43", "Hf3 | -1.69 -1.80 -1.02 | 0.02 0.00 0.05 | 0.00 0.13 | 2.53 2.41", "O6 | -0.64 1.84 -2.27 | -0.01 0.00 0.00 | 0.00 0.00 | -1.41 -1.41", "O7 | -2.86 -0.31 -0.32 | 0.01 0.03 -0.04 | 0.00 0.01 | -1.38 -1.38", "O8 | -1.02 -3.25 0.38 | -0.01 -0.09 -0.02 | 0.00 0.03 | -1.43 -1.44", "O9 | -0.98 -0.69 3.18 | 0.01 0.00 0.02 | 0.00 0.02 | -1.43 -1.43", "O10 | -3.31 -1.16 2.30 | -0.06 0.03 0.05 | 0.00 0.03 | -1.36 -1.37", "O11 | -1.47 1.81 3.00 | 0.01 -0.01 0.00 | 0.00 0.00 | -1.41 -1.41", "Hf4 | 0.53 -4.41 -0.60 | 0.01 0.01 0.00 | 0.00 0.02 | 2.77 2.75", "O12 | -2.46 -1.14 -2.92 | 0.00 0.00 0.01 | 0.00 0.00 | -1.36 -1.36", "O13 | -3.86 1.43 1.28 | 0.00 -0.01 -0.01 | 0.00 0.00 | -1.36 -1.36", "O14 | 0.82 -2.90 3.91 | -0.01 0.00 -0.01 | 0.00 0.00 | -1.36 -1.36", "Hf5 | -2.13 -4.84 1.58 | 0.01 0.01 0.00 | 0.00 0.01 | 2.76 2.76"]}, "curves_in_HSE06": {"columns": "x | Q in u½Å | the cell's energy in eV above its own minimum, of Sc_Hf–v_O(-1) | of Sc_Hf–v_O(-2). Brackets mark a point that the curve leaves out, as one charge's electrons are changing their state there or before it, and a dash one that wasn't obtained.", "points": ["-2.45 | -5.19 | 2.583 | –", "-1.78 | -3.76 | 1.392 | –", "-1.15 | -2.44 | 0.594 | –", "-0.55 | -1.16 | 0.137 | (0.552)", "0.00 | 0.00 | 0.000 | (0.352)", "0.25 | 0.53 | 0.029 | 0.217", "0.50 | 1.06 | 0.117 | 0.101", "0.75 | 1.59 | 0.264 | 0.026", "1.00 | 2.12 | 0.471 | 0.000", "1.58 | 3.35 | 1.199 | 0.151", "2.16 | 4.56 | 2.248 | 0.610", "2.73 | 5.78 | 3.657 | 1.408", "3.33 | 7.04 | 5.496 | 2.607"]}, "host_crystal": {"primitive_cell_Å": ["5.1136 0.0000 -0.0068", "0.0000 5.1816 0.0000", "-0.8647 0.0000 5.2237"], "supercell_matrix": [[-1, 2, -1], [1, 2, 1], [2, -1, -1]], "nearest_image_Å": 12.4, "means_over_directions_in_r²SCAN": {"optical_permittivity": 4.55, "static_permittivity": 17.6, "mean_longitudinal_optical_phonon_meV": 83}, "masses_of_one_band_and_valley_in_HSE06": {"electron": {"density_of_states": 1.6, "harmonic_mean": 1.3}, "hole": {"density_of_states": 3.1, "harmonic_mean": 2.7}}}, "notes_on_the_results": {"notes_with_values_in_HSE06_unless_they_name_another_method": ["In the search for starts this pair at -2 lay above its separated parts at every Fermi level, so there it isn't bound, and would last only while they can't move.", "In r²SCAN the level lies outside the gap, so one of the two charges would give up its carrier to a band."]}, "run_times": ["HSE06 relaxation and search for lower electronic states in our DFT code, 3 runs (143 atoms): 32 to 39 s each on one H100.", "HSE06 in our DFT code: both charges' relaxations, the points of both curves, and the searches for lower electronic states (143 atoms): 215 s on one H100.", "HSE06 relaxation of the perfect supercell, and band edges in the primitive cell, in our DFT code (144 atoms): 19 s on one H200.", "HSE06 electron–phonon couplings with the band edges in our DFT code (143 atoms): 175 s on one H100.", "DD-r²SCAN in our DFT code: both charges' relaxations, the points of both curves, and the searches for lower electronic states (143 atoms): 292 s on one H100.", "DD-r²SCAN relaxation of the perfect supercell, and band edges in the primitive cell, in our DFT code (144 atoms): 17 s on one H200.", "HISS in our DFT code: both charges' relaxations, the points of both curves, and the searches for lower electronic states (143 atoms): 327 s on one H100.", "HISS relaxation of the perfect supercell, and band edges in the primitive cell, in our DFT code (144 atoms): 49 s on one H200.", "r²SCAN in our DFT code: both charges' relaxations, the points of both curves, and the searches for lower electronic states (143 atoms): 1,577 s on 32 vCPUs (AMD EPYC 9755).", "r²SCAN relaxation of the perfect supercell, and band edges in the primitive cell, in our DFT code (144 atoms): 20 s on 32 vCPUs (AMD EPYC)."]}